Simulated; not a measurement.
{"formula": "TiIr4Al3", "space_group": "I4/mmm", "property": "relaxed structure and formation energy", "method": {"name": "r²SCAN", "program": "our DFT code", "known_error": "On alloys and other crystals with few anions or none in our tests, it missed measured formation enthalpies by 0.05 eV per atom and volumes by 1.5% on average. Its competing phases and elements may have used one too. Put on one zero, their energies agreed within 0.13 meV per atom in nine of ten, but about one magnetic run in fifty ended in another state."}, "notes": ["A learned potential took the relaxation's first steps, and DFT finished it. No distortion of lower symmetry was looked for, except any that an order of spins or orbitals brings, so the crystal may be unstable against one.", "The values with spin–orbit coupling rest on a further run, with no atom moved. All the others leave it out. In our tests on six compounds, our DFT code and VASP differed by 0.01 eV per atom on average in the coupling's effect on the formation energy.", "The hull is built from a list of measured and predicted phases of these elements, in the same method. Most of those were relaxed by a learned potential and then loosely by DFT, which in a few left the potential's cell as it was.", "In our tests the cohesive energies of 22 transition metals missed by 0.4 eV per atom on average, and a compound carries its elements' errors in proportion.", "The states at the Fermi level are averaged over about 0.1 eV.", "A label such as Al1 counts that element's sites, in the structure's order.", "The formation energy is relative to ω-Ti (lower in r²SCAN than its usual form), fcc Ir and fcc Al.", "Our list of phases has no other structure of this formula, so none was compared."], "values": {"formation_energy_eV_per_atom": -1.04, "energy_above_hull_meV_per_atom": 18, "cohesive_energy_eV_per_atom": 6.53, "band_gap_eV": 0.0, "states_at_fermi_level_per_eV_per_atom": 0.3, "unenhanced_sommerfeld_coefficient_mJ_per_K2_per_mol_of_atoms": 0.7, "density_g_per_cm3": 13.45, "volume_Å3_per_atom": 13.86, "magnetic_order": "none", "formation_energy_with_spin_orbit_eV_per_atom": -1.013, "band_gap_with_spin_orbit_eV": 0.0, "states_at_fermi_level_with_spin_orbit_per_eV_per_atom": 0.31, "dimensions_of_bonding": 3, "is_polar": false, "nearest_neighbours_Å": {"Ir–Al": 2.6, "Ti–Ir": 2.65}, "neighbours": {"Ti": "8 Ir at 2.65 Å and 4 Al at 2.93 Å", "Ir": "6 Al (2 at 2.60, 2 at 2.61 and 2 at 2.65 Å), 2 Ti at 2.65 Å and 4 Ir at 2.93 Å", "Al1": "8 Ir at 2.65 Å and 4 Ti at 2.93 Å", "Al2": "8 Ir (4 at 2.60 and 4 at 2.61 Å) and 4 Al at 2.93 Å"}, "lowest_mixture_of_other_formulas": [{"formula": "IrAl", "space_group": "Pm-3m", "share_of_atoms": 0.5, "formation_energy_eV_per_atom": -1.037, "structure_is_from": "the Materials Project"}, {"formula": "Ir2TiAl", "space_group": "I4/mmm", "share_of_atoms": 0.5, "formation_energy_eV_per_atom": -1.078, "structure_is_from": "OQMD"}], "energy_above_that_mixture_meV_per_atom": 18}, "structure": {"cell": {"a": 4.139, "c": 12.946}, "sites": [["Ti", "2a", 0, 0, 0], ["Ir", "8g", 0, 0.5, 0.1274], ["Al", "2b", 0, 0, 0.5], ["Al", "4e", 0, 0, 0.2508]], "relaxed_in": "r²SCAN", "before_relaxation": {"source": "a calculated one from the Alexandria database", "space_group": "I4/mmm", "cell": {"a": 4.158, "c": 13.098}, "sites": [["Ti", "2a", 0, 0, 0], ["Ir", "8g", 0, 0.5, 0.1275], ["Al", "2b", 0, 0, 0.5], ["Al", "4e", 0, 0, 0.2508]]}}, "notes_on_the_results": {"notes": ["The relaxed crystal is itself among the listed phases, one from Alexandria.", "No lower state came from starting with parallel spins."]}, "run_times": {"relaxation_and_ground_state": ["The learned potential PET-MAD, first guess at the structure, which DFT may not use (8 atoms): 9 s on 4 vCPUs (AMD EPYC).", "Our DFT code, r²SCAN single point, 5 runs (8 atoms): from 8 s (288 k-points, light settings) to 11 s (288 k-points, spin-polarised, light settings) on 4 vCPUs (AMD EPYC), summing to 50 s.", "Our DFT code, r²SCAN relaxation (8 atoms, 400 k-points, 6 steps): 17 s on 4 vCPUs (AMD EPYC).", "Our DFT code, r²SCAN single point with band energies (8 atoms, 400 k-points, bands at 184 k-points): 17 s on 4 vCPUs (AMD EPYC).", "Our DFT code, r²SCAN single point with density of states (8 atoms, 147 k-points, 1,176-point k-mesh for the density of states): 11 s on 4 vCPUs (AMD EPYC).", "Our DFT code, r²SCAN+SOC single point with density of states (8 atoms, 147 k-points, 1,176-point k-mesh for the density of states): 13 s on 16 vCPUs (AMD EPYC).", "Together these used 10 vCPU-minutes."]}}